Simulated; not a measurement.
{"formula": "Sr4ZrN4", "space_group": "P-1", "property": "Seebeck coefficient against doping and temperature", "of": {"carriers": "electrons"}, "method": {"name": "Boltzmann equation at a constant relaxation time, on r²SCAN's bands with spin–orbit coupling", "program": "The DFT code and BoltzTraP2 26.3.1", "known_error": "In our only tests with gaps over 1 eV in r²SCAN, on three oxides and TiCoSb, whose gaps reach 2.2 eV, it fell short of all 14 measured coefficients, typically by a third. Our checks add no k-points between the lines that a note describes, so a value can occasionally be off by several times what they show, above all where many bands cross near an edge, as in a supercell."}, "notes": ["Each mass is that of one parabolic band with as many electrons and the same conductivity or Seebeck coefficient.", "The values without an axis are for grains of all orientations side by side. In so low a symmetry the axes are the conductivity's principal ones, which are found anew at each doping and temperature.", "While one sign of carrier conducts, the coefficient depends on how the relaxation time changes with energy, and not on its length. The second set of values has scattering in proportion to the density of states, which in doped crystals missed measurements by more, nearly always falling short, and sometimes had the wrong sign.", "The highest power factor is sought among the dopings of 10¹⁷ to 10²¹ per cm³ that give the coefficient the carriers' own sign, and leave the Fermi level within 0.5 eV of the gap.", "Doping only moves the Fermi level in the static crystal's bands, which is crude at 10²¹ per cm³. Phonon drag and polarons are left out, and whether the crystal can be so doped or so heated isn't calculated.", "The remaining notes are on the crystal's structure and ground state.", "The gap in r²SCAN is typically 20 to 30% too narrow, by our tests."], "caution": "Some of these results are doubtful; see the notes after them.", "values": {"net_doping_per_cm3": [1e+18, 1e+19, 1e+20, 1e+21], "seebeck_coefficient_microvolt_per_K": {"300 K": [-378, -190, -58, null], "600 K": [-469, -275, -109, null], "900 K": [-524, -328, -149, null]}, "seebeck_coefficient_with_scattering_by_density_of_states_microvolt_per_K": {"300 K": [-331, -147, -31, null], "600 K": [-417, -224, -65, null], "900 K": [-467, -271, -95, null]}, "seebeck_coefficient_by_axis_microvolt_per_K": {"best conducting": {"300 K": [-378, -190, -59, null], "600 K": [-470, -276, -110, null], "900 K": [-526, -330, -153, null]}, "second": {"300 K": [-378, -191, -59, null], "600 K": [-471, -276, -110, null], "900 K": [-526, -330, -152, null]}, "third": {"300 K": [-377, -189, -56, null], "600 K": [-466, -272, -104, null], "900 K": [-517, -322, -140, null]}}, "conductivity_over_relaxation_time_1e18_per_ohm_m_s": {"300 K": [0.068, 0.67, 6.0, null], "600 K": [0.064, 0.63, 5.8, null], "900 K": [0.059, 0.59, 5.4, null]}, "conductivity_over_relaxation_time_by_axis_1e18_per_ohm_m_s": {"best conducting": {"300 K": [0.084, 0.82, 7.4, null], "600 K": [0.079, 0.78, 7.2, null], "900 K": [0.074, 0.73, 6.8, null]}, "second": {"300 K": [0.067, 0.66, 6.0, null], "600 K": [0.063, 0.63, 5.8, null], "900 K": [0.059, 0.59, 5.5, null]}, "third": {"300 K": [0.053, 0.52, 4.5, null], "600 K": [0.049, 0.48, 4.3, null], "900 K": [0.045, 0.44, 3.9, null]}}, "undoped_seebeck_coefficient_microvolt_per_K": {"600 K": -854, "900 K": -620}, "undoped_seebeck_coefficient_with_scattering_by_density_of_states_microvolt_per_K": {"600 K": -1069, "900 K": -708}, "undoped_seebeck_coefficient_by_axis_microvolt_per_K": {"best conducting": {"600 K": -863, "900 K": -616}, "second": {"600 K": -856, "900 K": -636}, "third": {"600 K": -837, "900 K": -604}}, "undoped_conductivity_over_relaxation_time_1e18_per_ohm_m_s": {"600 K": 3.2e-05, "900 K": 0.0036}, "undoped_conductivity_over_relaxation_time_by_axis_1e18_per_ohm_m_s": {"best conducting": {"600 K": 3.9e-05, "900 K": 0.0045}, "second": {"600 K": 3.2e-05, "900 K": 0.0036}, "third": {"600 K": 2.5e-05, "900 K": 0.0028}}, "undoped_carriers_of_each_sign_per_cm3": {"600 K": 440000000000000.0, "900 K": 5.6e+16}, "fermi_level_above_the_conduction_band_bottom_eV": {"300 K": [-0.05, 0.02, 0.18, null], "600 K": [-0.15, -0.03, 0.16, null], "900 K": [-0.28, -0.1, 0.13, null]}, "conductivity_mass_in_electron_masses": {"300 K": [0.42, 0.42, 0.47, null], "600 K": [0.44, 0.45, 0.49, null], "900 K": [0.48, 0.48, 0.52, null]}, "seebeck_mass_in_electron_masses": {"300 K": [0.41, 0.41, 0.42, null], "600 K": [0.41, 0.42, 0.43, null], "900 K": [0.42, 0.42, 0.43, null]}, "highest_power_factor_over_relaxation_time_1e10_W_per_m_K2_s": {"300 K": 2.6, "600 K": 7.0, "900 K": 12}, "doping_at_that_power_factor_per_cm3": {"300 K": 2e+19, "600 K": 6e+19, "900 K": 1e+20}, "seebeck_coefficient_at_that_power_factor_microvolt_per_K": {"300 K": -131, "600 K": -137, "900 K": -147}, "gap_of_these_bands_eV": 1.27}, "structure": {"cell": {"a": 6.48, "b": 6.47, "c": 9.686, "alpha": 79.84, "beta": 71.52, "gamma": 67.68}, "sites": [["Sr", "2i", 0.0199, 0.2693, 0.4283], ["Sr", "2i", 0.0934, 0.7552, 0.1794], ["Sr", "2i", 0.2624, 0.2518, 0.0181], ["Sr", "2i", 0.4546, 0.2338, 0.6059], ["Zr", "2i", 0.3481, 0.7156, 0.7595], ["N", "2i", 0.1391, 0.516, 0.804], ["N", "2i", 0.2037, 0.9718, 0.6159], ["N", "2i", 0.3235, 0.4826, 0.3692], ["N", "2i", 0.3399, 0.8691, 0.9347]], "relaxed_in": "r²SCAN", "starting_structure": "a calculated one from the Materials Project"}, "ground_state": {"method": "r²SCAN", "program": "dft", "energy_above_hull_meV_per_atom": 0, "magnetic_order": "none"}, "notes_on_the_results": {"notes": ["The bands have a gap of 1.27 eV, against a gap of 1.27 eV without spin–orbit coupling.", "Within 0.3 eV of their bottom, the conduction bands have minima at Γ (one valley).", "The sums count the calculated bands' states within 1.2 eV of the band edges, with BoltzTraP2's limit on the Fermi function's argument (fd._FD_XMAX) set to 60. For the second set, our script finds the mean squared velocity at each energy in bins of 0.005 meV, on up to eight randomly shifted k-meshes.", "BoltzTraP2 interpolated the bands from 1,396 k-points that symmetry leaves distinct, and misses further points near the edges by about 1 meV. The crystal's lattice planes lie up to 9.2 Å apart, so each k-point near a band edge was put on a line of 16 across the zone, at right angles to those planes. As a check, the sums were repeated with lines of half as many, and with a Fourier series that is smoother from one line to the next, each time with other random shifts. That changes the given tables of Seebeck coefficients and conductivities by 1% or less, with a coefficient's size taken as at least 86 μV/K and at most 500.", "The undoped values hang on the gap, and the coefficient above all on the assumption that electrons and holes have the same relaxation time. At 600 and 900 K they hold only for a perfect crystal, since a real one's defects can outnumber so few carriers. At 300 K so few carriers cross the gap that they aren't given.", "A null Seebeck coefficient at one doping is where the Fermi level would lie over 0.5 eV beyond the gap, which wasn't calculated."]}, "run_times": {"this_property": ["r²SCAN+SOC single point with band energies, 3 runs (18 atoms, 32 k-points): from 28 s (bands at 43 k-points) to 76 s (bands at 117 k-points) on 16 vCPUs (AMD EPYC), summing to 2.4 min.", "r²SCAN+SOC single point with band energies, 5 runs (18 atoms, 32 k-points): from 1.9 min to 13 min (both of those: bands at 243 k-points) on 16 vCPUs (Intel Xeon), summing to 32 min.", "BoltzTraP2, band interpolation and Boltzmann transport, 3 runs (18 atoms, 15 bands): from 19 s (700 irreducible k-points) to 27 s (1,396 irreducible k-points) on 4 vCPUs, summing to 70 s.", "BoltzTraP2, band interpolation and search for valleys (18 atoms, 15 bands, 186 irreducible k-points): 4 s on 4 vCPUs (Intel Xeon).", "Together these used 9.4 vCPU-hours."]}}